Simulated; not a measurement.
{"formula": "Zn2Te3O8", "space_group": "C2/c", "property": "lattice thermal conductivity", "of": {"temperature_K": 600}, "method": {"name": "the phonons' Boltzmann equation with three-phonon, four-phonon and isotope scattering, and wave-like tunnelling between branches, on forces from r²SCAN", "program": "The DFT code, phono3py 4.13 and FourPhonon 1.3, with our own scripts for the force constants", "known_error": "In our tests near 300 K, some in PBEsol, crystals that were too anharmonic for this method or had imaginary modes came out at 0.3 to 4 times the measured value."}, "notes": ["An element's sites are numbered in the order in which the structure lists them.", "Wavevectors q are in the reciprocal axes of the conventional cell.", "The values leave out spin–orbit coupling.", "The remaining notes are on the crystal's structure and ground state.", "The gap in r²SCAN is typically 20 to 30% too narrow, by our tests."], "caution": "Some of these results are doubtful; see the notes after them.", "values": {"conductivity_W_per_m_K": null}, "structure": {"cell": {"a": 12.696, "b": 5.192, "c": 11.833, "beta": 99.71}, "sites": [["Zn", "8f", 0.2275, 0.2197, 0.3427], ["Te", "4e", 0, 0.8664, 0.25], ["Te", "8f", 0.1368, 0.2035, 0.0534], ["O", "8f", 0.0815, 0.0908, 0.3545], ["O", "8f", 0.1133, 0.1037, 0.6411], ["O", "8f", 0.1971, 0.388, 0.1863], ["O", "8f", 0.2355, 0.5179, 0.4624]], "relaxed_in": "r²SCAN", "starting_structure": "a measured one from the Crystallography Open Database"}, "ground_state": {"method": "r²SCAN", "program": "dft", "energy_above_hull_meV_per_atom": 0, "magnetic_order": "none"}, "notes_on_the_results": {"notes": ["The conductivity isn't settled, since at 600 K the calculated widths of its phonons are on average 8.3% of their frequencies, and we trust this perturbation theory only up to 8%. The fitted force constants give no imaginary phonon.", "The solution itself came to 1.22 W/(m K), as a mean over directions. That and the figures below may be far off, and count as no values. In our tests, crystals that were too anharmonic mostly came out at 0.4 to 0.9 times their measured conductivities, but CuI at 4 times. The force constants were fitted to the forces in 70 randomly displaced supercells, with Born charges found by perturbation theory with r²SCAN.", "By direction, the solution came to 1.36 W/(m K) along a, 1.05 along b and 1.37 along c, and its principal values are 0.98, 1.05 and 1.64. The lowest lies 40° from the normal to b and c.", "The heat capacity is 2.61 MJ/(m³ K). In displacements as large as classical thermal motion's, the cubic forces are 21% of the harmonic ones. The strongest bonds set that figure, which says little of a loosely held atom. Over all the modes, most of which carry little heat, the phonons' widths are on average 8.3% of their frequencies. Four-phonon collisions make 25% of the scattering of those that carry the heat.", "Half of the heat is carried by phonons below 41 cm⁻¹, and nine tenths below 345, in a spectrum that reaches 760. Half is carried by free paths of over 4.6 nm, in modes that hold 1.0% of the heat capacity. Half is carried by phonons that are faster than 1.9 km/s, and half by those that live longer than 2.5 ps. These medians follow whichever modes still carry the heat, so more scattering can raise them.", "By frequency, in steps of 100 cm⁻¹ from zero, the shares of the heat are 77, 7, 4, 3, 1 and 3%, with 5% above 600. By branch, counted from the lowest at each wavevector, the first 6 carry 17, 22, 20, 5, 5 and 3%, and the other 72 together 28%.", "These are the 8 modes with the largest shares of the heat on this mesh of 270 wavevectors, each with its number of equivalent wavevectors, its frequency, speed and lifetime, and their joint share: branch 3 at q = (0, 1/9, 0), ×2, 30 cm⁻¹, 3.9 km/s, 12 ps, 4.6%; branch 3 at q = (0, 1/9, 1/5), ×4, 34 cm⁻¹, 3.6 km/s, 4.9 ps, 2.5%; branch 2 at q = (0, 0, 1/5), ×2, 14 cm⁻¹, 2.5 km/s, 23 ps, 2.4%; branch 1 at q = (0, 1/9, 1/5), ×4, 17 cm⁻¹, 2.5 km/s, 10 ps, 2.4%; branch 3 at q = (0, 0, 1/5), ×2, 20 cm⁻¹, 3.2 km/s, 11 ps, 2.0%; branch 2 at q = (0, 1/9, 1/5), ×4, 21 cm⁻¹, 2.2 km/s, 10 ps, 2.0%; branch 3 at q = (1/3, 1/9, 0), ×4, 40 cm⁻¹, 3.1 km/s, 4.5 ps, 1.9%; branch 3 at q = (1/3, 0, 0), ×2, 31 cm⁻¹, 3.6 km/s, 5.0 ps, 1.9%. The modes nearest Γ also stand for the longer waves that the mesh misses, so their shares, and those of the lowest frequencies, depend on the mesh. The four-phonon rates are sampled at random, so the lifetime and share of a mode that is scattered mostly that way can be far off.", "It would be 19% higher without four-phonon scattering, the same with one isotope of each element, and the same by relaxation times, which treat every collision as resisting the flow. Tunnelling between modes gives 50% of it, or 0.62 W/(m K), which is left out of the shares of the heat above. Our own correction for the longest sound waves, which phono3py's mesh samples poorly, gives 7% of the conductivity. In grains of 100 nm, whose walls scatter every phonon, it is 1.16 W/(m K), or 95% as much. Of the heat in those grains, tunnelling aside, half is carried below 46 cm⁻¹ and nine tenths below 395, and the lowest three branches carry 55%. With the bulk crystal's tunnelling, the conductivity within such a grain is 1.31 W/(m K) along a, 0.98 along b and 1.30 along c. Tunnelling isn't calculated again for the mean values without four-phonon scattering, with one isotope of each element and in grains, but is held at 0.62 W/(m K).", "By the fitted force constants, the lowest optical mode at Γ is 46 cm⁻¹, moving the atoms mostly along b, with 53% of its kinetic energy on Te (28% on Te2 and 26% on Te1), 26% on Zn and 21% on O; and the lowest mode of the waves that double the cell, at q = (0, 0, 1/2), is 23 cm⁻¹, moving the atoms mostly along b, with 57% of its kinetic energy on Te (34% on Te2 and 22% on Te1), 22% on Zn and 21% on O. Under 40 cm⁻¹ the fit can be off by tens of cm⁻¹, and can hide a weak instability.", "At 600 K its phonons are strongly damped. Heat then also shifts their frequencies, which is left out, and can change the value by a third or more.", "A separate calculation of its harmonic spectrum, by frozen waves, found no imaginary mode at its own wavevectors."]}, "run_times": {"this_property": ["Drawing of randomly displaced supercells: 4 s on 4 vCPUs (AMD EPYC).", "r²SCAN single point, 72 runs: from 9 s (78 atoms, 3 k-points) to 33 s (130 atoms, 6 k-points) on 16 vCPUs (AMD EPYC), summing to 19 min.", "r²SCAN single point, 2 runs (78 atoms, 2 k-points): 19 to 20 s each on 4 vCPUs (AMD EPYC).", "r²SCAN DFPT permittivity and Born charges with their ground state (26 atoms, 24 k-points, further k-points of its own for the field's response): 16 s on 16 vCPUs (AMD EPYC).", "phono3py and FourPhonon, phonon Boltzmann transport with three-phonon scattering and randomly sampled four-phonon processes, after a fit of force constants to given forces (26 atoms, 270 three-phonon q-points): 8.7 min on 16 vCPUs (AMD EPYC).", "Together these used 7.6 vCPU-hours."]}}